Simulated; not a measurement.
{"formula": "AgPd2AuO4", "space_group": "P2/m", "property": "electric field gradients and quadrupole couplings", "method": {"name": "r²SCAN", "program": "dft", "known_error": "These runs use's own PAW data, which differ from the ground state's."}, "notes": ["The gradients are for atoms at rest. Vzz is the tensor's principal value of largest size. A coupling is the size of eQVzz/h, for the isotope's tabulated quadrupole moment Q (Stone, IAEA, INDC(NDS)-0833, 2021). A site's number counts its element's sites in the structure's order.", "Spin–orbit coupling is left out, which can move the gradients at and beside Au. In our tests it moved some heavy elements' by next to nothing, and Bi's in Bi₂Se₃ by over half.", "The remaining notes are on the crystal's structure and ground state.", "r²SCAN puts Cu's and Ag's filled d levels too high, so such a compound's gap is typically 0.8 to 1.5 eV too narrow, and can close."], "caution": "Some of these results are doubtful; see the notes after them.", "structure": {"cell": {"a": 6.331, "b": 3.031, "c": 6.332, "beta": 119.63}, "sites": [["Ag", "1a", 0, 0, 0], ["Pd", "1f", 0, 0.5, 0.5], ["Pd", "1g", 0.5, 0, 0.5], ["Au", "1d", 0.5, 0, 0], ["O", "2m", 0.1467, 0, 0.7406], ["O", "2n", 0.2574, 0.5, 0.3986]], "relaxed_in": "r²SCAN", "starting_structure": "a calculated one, made by putting other elements into a structure from the Materials Project or the Crystallography Open Database and relaxing it with the learned potential PET-OMat"}, "values": {"sites": {"Ag": {"Vzz_1e21_V_per_m2": -11.2, "asymmetry": 0.54}, "Pd1": {"Vzz_1e21_V_per_m2": null}, "Pd2": {"Vzz_1e21_V_per_m2": null}, "Au": {"Vzz_1e21_V_per_m2": -26.8, "asymmetry": 0.36, "Vzz_axis": "towards a neighbouring O", "isotope": "197Au", "quadrupole_coupling_size_MHz": 355, "highest_NQR_line_MHz": 181}, "O1": {"Vzz_1e21_V_per_m2": -9.64, "asymmetry": 0.33, "isotope": "17O", "quadrupole_coupling_size_MHz": 5.97, "highest_NQR_line_MHz": 1.75}, "O2": {"Vzz_1e21_V_per_m2": -7.85, "asymmetry": 0.91, "isotope": "17O", "quadrupole_coupling_size_MHz": 4.86, "highest_NQR_line_MHz": 1.31}}}, "ground_state": {"method": "r²SCAN", "program": "dft", "energy_above_hull_meV_per_atom": 12, "magnetic_order": "none"}, "notes_on_the_results": {"notes": ["In 10²¹ V/m², Vzz comes out as −6.16 (asymmetry 0.02) at Pd1 and −12.9 (asymmetry 0.24) at Pd2. That isn't given as a value, since it's what is left of large parts that cancel, on which our codes have disagreed.", "By Löwdin's projections in the DFT code, Au's d orbitals hold 9.50 electrons, and dxy + dx²−y² − (dxz + dyz)/2 − dz² is +0.40, with z along the axis of Vzz. These counts move charge from anions to cations, so they compare only between sites with like neighbours, and to about 0.03 electron. A positive imbalance makes Vzz more positive, but uneven p orbitals, which aren't counted, often outweigh it.", "The gradient at Au is less sure than the known error says. Those of linear gold(I) were 11 to 38% too small, and those of square-planar gold(III) up to 1.9 mm/s off, most of all where the measured one is near zero.", "At Ag, O1 and O2, a coarser mesh of k-points may change the gradient by up to a quarter, or by 0.04 × 10²¹ V/m² where it is small.", "Where the asymmetry is near 1, Vzz's sign and axis say little."]}, "run_times": {"this_property": ["r²SCAN single point with electric field gradients (8 atoms, 3,840 k-points): 34 s on 16 vCPUs (Intel Xeon).", "r²SCAN single point with electric field gradients on a coarser k-mesh as a check (8 atoms, 1,680 k-points): 2.1 min on 4 vCPUs (Intel Xeon).", "r²SCAN single point (8 atoms, 768 k-points): 15 s on 16 vCPUs (AMD EPYC).", "Together these used 22 vCPU-minutes."]}}